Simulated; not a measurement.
{"film": "amorphous In–Ga–Sn oxide (In:Ga:Sn = 1:1:1)", "defect": "one added H", "series": "Added H atoms in amorphous In–Ga–Sn oxide (In:Ga:Sn = 1:1:1), from site to site", "method": "Plane-wave PAW DFT in our DFT code, at the one k-point (¼, ¼, ¼) and at the film's own fixed lattice. r²SCAN found the structures, with the middle of a smooth cutoff at 330 eV in the searches and then at 540 eV. HSE06, DD-PBE0 and HISS are single points at those structures, at 510 eV. DD-PBE0 has 1/ε∞ = 0.269 of exact exchange, by the film's calculated ε∞, and HISS is a double range-separated hybrid. An even number of electrons was relaxed without spin, and then tested for a lower magnetic state in r²SCAN, but in the hybrids only at saddles with a narrow gap. \"HSE06, relaxed\" is no single point, but has each structure converged again in HSE06. At each charge DFT relaxed starting structures about the site, and for a full shell that stayed there a learned potential proposed more. The lowest form at the site was taken, which needn't be the lowest in the cell. Where hops were searched, it then settled, step by step, into any lower minimum that it reaches with its electrons kept, either over less than 0.2 eV or, if that minimum is no hop away, by a way no higher than its lowest hop. Values are for the settled form unless they say otherwise. H was searched throughout one sphere, of radius 3.5 Å about an O, so its forms lie at different places. At +1 it's a hydroxyl. At −1 it was searched as H⁻ on metal, and separately as a hydroxyl beside two electrons that metals trap within 4.2 Å of the H, and a level takes the lower of those in each method unless it says otherwise. That second search mostly began by drawing two metals together as the O between them made way, or by making room for a lone pair on any Sn, Sb or Ge. It had no learned potential, hops or settling, so how fast its form arises is unknown, and charge 0 wasn't started from it. A formation energy has the Fermi level at the conduction edge, counts O from ½O₂ and H from ½H₂ at rest, and has Kumagai and Oba's correction for a charge's images. A level (q/q′) is the Fermi level at which those charges tie. Levels are counted from the same method's conduction edge in the perfect cell, with its atoms at rest, so a negative one is in the gap and a positive one in the band. That edge is at Γ, from a 2×2×2 mesh. Electrons that spread over more than a quarter of the atoms are the band's, and give no value. Atoms' shares and charges, lengths and harmonic wavenumbers are r²SCAN's. A free energy adds the ideal gas and three modes for each atom that comes or goes, and no other change in the film's vibrations or edges. To see whether the glass itself had relaxed, each full shell's form was undone, with any missing O put back in the best of up to 25 holes. A form one hop away wasn't, and may include such a gain. It's the end of one of the lowest few hops, and others may end lower. A metal counts as bonded to O and to H within 2.65 and 2.45 Å for In, 2.35 and 2.2 Å for Ga and 2.6 and 2.35 Å for Sn. A bond to O is broken or made if it passes that by 0.15 Å on both sides. Coordinates are in Å from the O, the vacant site, the H or the middle of two H.", "film's_making": "The film is modelled by 6 cubic and periodic cells of 152 atoms, with no surface and no hydrogen of their own. They're fully oxidised (In at +3, Ga at +3, Sn at +4), so no cation dopes them, and they have no carriers. A learned potential cooled each from a melt, at 30 K/ps from 1,900 to 700 K, at no pressure. Its cations began mixed at random, and cells so small can't show whether they would separate. r²SCAN relaxed the cells to zero pressure, though a cube keeps a shear stress, mostly of 1 to 2 GPa, and aged them: it put a vacancy (neutral, and +2) or a proton at each O, or a hydride beside each metal atom, relaxed, undid that and relaxed again, and kept forms that were over 0.04 eV lower with no O–O or metal–metal bond. A wider search can still find lower ones. A sputtered or ALD film isn't made so, and its structure may differ.", "known_errors": "A random sample of defects was repeated, across some tens of amorphous oxides of In or Sn with various other cations. At the same structures, 34 r²SCAN levels differed in VASP by 0.03 eV, and 70 formation energies by 0.05 (root mean squares; 2 and 4% of the gap). From each method's conduction edge, 136 levels lay on average 0.53 eV higher in r²SCAN than in the RPA with G₀W₀'s edge, and 0.38 higher in HSE06 (20 and 14% of G₀W₀'s gap). DD-PBE0's and HISS's differed from the RPA's by 2 and 4% of it (root mean squares), though their gaps are 19 and 23% wider. None of those was a one-electron level, or that of a hydroxyl's own search. At 16 sites in ten oxides with other cations than In, Ga and Zn, about 50% more starts were added to r²SCAN's search for a hydroxyl at −1. Fourteen kept their energy within 0.05 eV. One came out 0.09 eV higher, and one 0.74 lower, which lowers its level by about a third of r²SCAN's gap. The following tests are of the same methods in amorphous In–Ga–Zn oxides. At 34 sites r²SCAN's search was repeated with twice the effort and another seed. Of their 60 forms, 49 kept their energy within 0.05 eV. Seven came out lower, by up to 0.4 eV (about 30% of r²SCAN's gap), and four higher, by up to 0.75. Forms in five compositions were relaxed again in cells eight times as large, in r²SCAN at the lower cutoff and with no new search. Some bare vacancies then gave their electrons to the band, and fell by 0.4 to 1.5 eV (30% of r²SCAN's gap or more), so the small cell can hold forms that a film wouldn't. They were all three neutral ones whose filled level lay within 0.3 eV of the conduction edge, three of 13 from there to 0.7, and seven of nine at +1 within 0.6, but none of 13 deeper forms. With electrons kept at the defect, 39 levels moved by 0.05 eV (root mean square; 4% of that gap), and 81 formation energies by 0.06, but 20 others, in which more than five atoms move over 0.5 Å, by 0.18 (15%). Those tests were made before the hydroxyl was searched at −1. With about twice the starts its energy stayed within 0.05 eV at 17 of 24 sites, fell at six, by up to 0.3 eV (about 25% of r²SCAN's gap), and rose at one, by 0.4. A site then also starts from the whole cell's other minima, which lowered about one in eight, by a median of 0.3 eV and up to 1.2. Others may be missed by as much. In cells eight times as large, 20 forms with two electrons trapped beside one H were relaxed again too. Five of the nine whose filled level lay over r²SCAN's conduction edge or within 0.3 eV of it gave them to the band, but none of 11 deeper ones. With their electrons kept, their levels moved by 0.05 eV (root mean square; 3% of r²SCAN's gap). With the hydroxyl, 13 r²SCAN levels differed in VASP by 0.02 eV (2% of the gap), and 11 lay on average 0.57 eV over the RPA's, HSE06's 0.36 over, DD-PBE0's 0.04 under and HISS's 0.06 over (19, 12, 1 and 2% of G₀W₀'s gap). The correction for images puts its whole charge at the H, which by a model of two point charges lowers its level by about 0.02 eV.", "lab_check": "Nothing that this method gives for defects in this film has been checked against measurements. Against six measured amorphous oxides with Sn or Mg, HSE06's gaps were on average 31% too narrow, and HISS's and DD-PBE0's 12 and 15% off (root mean squares). What follows is of the same method in oxides of In, Ga and Zn alone. We found no measured thermodynamic level or formation energy of this defect in an amorphous film, so those and their trends with composition are unchecked. r²SCAN and HSE06 make H a shallow donor in crystalline ZnO, In₂O₃ and β-Ga₂O₃, as H or muonium is observed to be, while DD-PBE0 and HISS put its (+1/−1) level 0.3 eV under β-Ga₂O₃'s conduction edge. In dense amorphous InGaZnO₄ each method makes the lowest H⁺ stabler than the lowest H⁻ up to the conduction edge, in all eight cells, and in HSE06 no neutral atom was stable at any of 58 sites, as measured carriers and muons imply. A hydroxyl beside two trapped electrons, which was searched after that check, is stabler than the cell's lowest H⁺ at the edge in one of them in DD-PBE0 and HISS, and in none in r²SCAN or HSE06. With no bar set, H⁻'s filled level there (at the 50 or so sites where it stood out from the valence band) was on average 27% shallower in HSE06 than a measured state that grows with H but may be OH's, and 3 to 6% deeper in HISS and DD-PBE0. Five of hydrogen's harmonic wavenumbers in crystalline ZnO and In₂O₃ were 5.3% from measured ones in r²SCAN (root mean square, with the stretches' anharmonicity taken out), which just misses our bar of 5%. HSE06's gap of amorphous InGaZnO₄ is 21% under measured ones, and DD-PBE0's and HISS's are 8 to 9% over.", "cell": {"atoms": "In19 Ga19 Sn19 O95", "side_Å": 12.44, "film's_density_g/cm³": 6.24}, "site": "cell 5, site 81, an O that was chosen at random, apart from its cell's others", "cell's_gap_eV": {"r²SCAN": 1.36, "HSE06": 2.4, "DD-PBE0": 3.29, "HISS": 3.39, "HSE06, relaxed": 2.48}, "calculated_static_permittivity_in_the_correction": 13.7, "charges": [{"charge": "+1", "starting_structures": "57, of which 16 went to another place or bonding", "hydrogen_is": "a hydroxyl", "hydrogen": [{"nearest_O_Å": 0.983, "next_O_Å": 1.88, "between_those_O_Å": 2.8, "nearest_O's_metals": "Ga at 2.01 Å (4 O), Sn at 2.19 Å (6 O), In at 2.47 Å (6 O)", "Bader_charge_e": 0.61}], "from_the_chosen_site_Å": 3.28, "film's_change": {"furthest_move": "Ga by 0.22 Å"}, "atoms_within_3.5_Å_xyz": "H 0.00 0.00 0.00; O -0.19 0.93 -0.26; O -0.50 -1.73 0.54; Ga -2.18 0.85 -0.05; Sn 1.09 2.27 0.92; O -2.28 -0.21 -1.56; O -2.14 0.48 1.74; O 2.62 1.12 0.24; In 0.49 1.55 -2.55; O 0.36 1.39 2.71; In -1.61 -2.26 -1.33; Sn 1.27 -2.77 0.57; O 2.01 -1.33 1.96; Sn -1.77 -1.47 2.15; O 2.13 0.26 -2.38; O 2.73 -1.80 -0.43; O 0.44 -2.85 -1.65; O 0.97 3.19 -0.91", "H's_wavenumbers_cm⁻¹": [3398, 1053, 882], "formation_energy_eV": {"r²SCAN": -0.7, "HSE06": -0.5, "DD-PBE0": -0.12, "HISS": -0.06, "HSE06, relaxed": -0.44}, "of_which_the_images'_correction_in_r²SCAN_eV": 0.11, "to_add_for_a_free_energy_eV": {"for its H, against 0.05 bar of H₂": {"100 °C": 0.45}}}, {"charge": "0", "searched_without": "any start from the hydroxyl beside trapped electrons, which with one electron may be a form too, and the lowest", "starting_structures": "2, of which 2 gave electrons to the conduction band", "no_form": "r²SCAN found none here, and the hybrids weren't tried."}, {"charge": "−1", "searched_as": "H⁻ on metal", "starting_structures": "45, of which 15 went to another place or bonding and 9 gave electrons to the conduction band", "hydrogen_is": "H on metal", "hydrogen": [{"nearest_O_Å": 2.331, "its_metals": "Ga at 1.71 Å (5 O), Sn at 1.83 Å (6 O)", "Bader_charge_e": -0.46}], "from_the_chosen_site_Å": 2.77, "film's_change": {"furthest_move": "O by 0.38 Å"}, "atoms_within_3.5_Å_xyz": "H 0.00 0.00 0.00; Ga -0.65 1.30 -0.90; Sn 0.40 -1.69 0.58; O 1.79 -1.18 -0.92; O -2.27 0.61 -0.16; O 0.65 2.26 0.25; O 1.73 -0.40 1.86; O -1.44 -2.10 -0.37; O -1.24 -0.06 -2.47; O -0.92 -1.39 2.24; O 0.88 1.43 -2.33; In -2.36 0.09 1.91; In 0.80 -0.82 -2.82; In 0.99 1.55 2.49; O -1.17 1.78 2.27; Sn -2.74 -0.96 -1.47; In 2.56 2.02 -0.62", "H's_wavenumbers_cm⁻¹": [1813, 924, 711], "highest_filled_Kohn–Sham_level_with_over_8%_on_H,_where_near_or_over_the_valence_edge_eV": {"r²SCAN": -1.08, "HSE06": -1.92, "DD-PBE0": -2.77, "HISS": -2.75, "HSE06, relaxed": -1.96}, "formation_energy_eV": {"r²SCAN": 1.38, "HSE06": 1.26, "DD-PBE0": 0.88, "HISS": 0.89, "HSE06, relaxed": 1.21}, "of_which_the_images'_correction_in_r²SCAN_eV": 0.11, "to_add_for_a_free_energy_eV": {"for its H, against 0.05 bar of H₂": {"100 °C": 0.33, "250 °C": 0.45}}}, {"charge": "−1", "searched_as": "a hydroxyl beside two trapped electrons", "starting_structures": "137, of which 56 gave electrons to the conduction band, 15 went to another place or bonding and 6 trapped their charge elsewhere in the film. The structure given was relaxed from a minimum of another search in this cell", "hydrogen_is": "a hydroxyl", "hydrogen": [{"nearest_O_Å": 0.977, "next_O_Å": 1.87, "between_those_O_Å": 2.64, "nearest_O's_metals": "In at 2.07 Å (5 O), In at 2.15 Å (6 O), Sn at 2.55 Å (6 O)", "Bader_charge_e": 0.6}], "trapped_electrons": {"of_the_highest_filled_level": "Sn with 3 O has 38% (and gains 1.03 e)"}, "from_the_chosen_site_Å": 2.69, "film's_change": {"furthest_move": "O by 1.10 Å", "move_over_0.5_Å": "3 O and 1 In", "bonds_broken": "1 In–O, 1 Ga–O and 2 Sn–O", "bonds_made": "1 Ga–O and 1 Sn–O"}, "atoms_within_3.5_Å_xyz": "H 0.00 0.00 0.00; O 0.94 -0.14 0.21; O -1.60 -0.59 0.78; O -0.40 2.28 0.77; In 1.67 1.87 0.38; Sn -0.18 -1.59 1.98; In 1.69 -1.56 -1.10; O 0.81 1.97 -1.67; O 0.40 -2.75 0.42; Sn -1.87 1.34 1.90; O -0.44 0.19 2.95; In -1.16 2.51 -1.21; O -2.80 1.44 -0.60; Sn -3.09 -0.86 -0.57; O 1.63 -1.26 2.71", "H's_wavenumbers_cm⁻¹": [3496, 1014, 760], "trapped_electrons'_Kohn–Sham_level_eV": {"r²SCAN": -0.25, "HSE06": -0.8, "DD-PBE0": -1.59, "HISS": -1.31, "HSE06, relaxed": -0.92}, "formation_energy_eV": {"r²SCAN": 0.32, "HSE06": 0.11, "DD-PBE0": -0.27, "HISS": -0.22, "HSE06, relaxed": 0.03}, "of_which_the_images'_correction_in_r²SCAN_eV": 0.09, "to_add_for_a_free_energy_eV": {"for its H, against 0.05 bar of H₂": {"100 °C": 0.44}}, "relaxed_at_+1,_in_r²SCAN_at_the_lower_cutoff": {"over_the_form_given_at_+1_eV": 0.04, "film's_furthest_atom_from_its_first_place_Å": 1.05}}], "level_(+1/−1)_from_the_conduction_edge_eV": {"r²SCAN": 0.51, "HSE06": 0.3, "DD-PBE0": -0.08, "HISS": -0.08, "HSE06, relaxed": 0.24}, "that_level_with_each_form_at_−1_eV": {"searched as H⁻ on metal": {"r²SCAN": 1.04, "HSE06": 0.88, "DD-PBE0": 0.5, "HISS": 0.47, "HSE06, relaxed": 0.83}, "searched as a hydroxyl beside two trapped electrons": {"r²SCAN": 0.51, "HSE06": 0.3, "DD-PBE0": -0.08, "HISS": -0.08, "HSE06, relaxed": 0.24}}, "stable_charge_at_the_conduction_edge,_before_any_hop": {"r²SCAN": "+1", "HSE06": "+1", "DD-PBE0": "−1", "HISS": "−1", "HSE06, relaxed": "+1"}, "those_methods_agree_on_it": false, "notes": ["In the second form at −1, in r²SCAN, the highest filled level lies over the conduction edge or within 0.3 eV of it, so in a larger cell the band may take its electrons.", "In the second form at −1, the film doesn't go back once the defect is undone, but in r²SCAN stays 0.07 eV over where it began."], "note_on_the_runs": "A run of rough relaxations has up to four, with the time of all and the steps of the longest.", "run_times": ["rough r²SCAN relaxations of a search, in our DFT code, 69 runs (152 to 153 atoms): 78 to 1,498 s each on 4 vCPUs (AMD EPYC, AMD EPYC 9755, Intel Xeon).", "relaxations with a learned potential, and not DFT, 2 runs (153 atoms): 6 to 8 s each on one shared H100.", "r²SCAN relaxation and single point, in our DFT code, 5 runs (152 to 153 atoms): 154 to 308 s each on 8 vCPUs (AMD EPYC, AMD EPYC 9755, Intel Xeon).", "single points in HSE06, DD-PBE0, HISS, with the search for lower states, in our DFT code, 4 runs (152 to 153 atoms): 37 to 72 s each on one H100.", "HSE06 relaxation and single point, in our DFT code, 4 runs (152 to 153 atoms): 20 to 24 s each on one H100.", "r²SCAN force constants by finite differences, in our DFT code, 3 runs (153 atoms): 204 to 357 s each on 8 vCPUs (AMD EPYC, AMD EPYC 9755).", "the molecule H₂ in each method, in our DFT code (2 atoms): 237 s on 8 vCPUs (Intel Xeon).", "single points in r²SCAN, HSE06, DD-PBE0, HISS, with the search for lower states, in our DFT code (152 atoms): 100 s on one H100.", "single points in HSE06, with the search for lower states, in our DFT code (152 atoms): 43 s on one H100."]}